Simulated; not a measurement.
{"molecule": "Co(O)H", "what": "The cross section and rate for the ionisation of hydridooxocobalt by electrons, with its polarisability, in the gas", "formula": "HCoO", "about": "Each species is calculated as one molecule in vacuum, in its lowest form found. Molecules are chosen to fill series, and some have never been made.", "series": ["The ions of M(O)H, in the gas", "The ions of Co(O)X, in the gas", "The ions of Co(O)Hₙ, in the gas"], "method": {"structure": "The lowest form found of the neutral, a quintet, from starts that the learned potential OrbMol-v2 proposed. It was relaxed in ωB97X-D3(BJ), in PySCF.", "cross_section": "The binary-encounter-Bethe (BEB) model of Kim and Rudd (Phys. Rev. A 50, 3954), a formula with no fitted constant, on the binding and kinetic energies of Hartree–Fock orbitals from PySCF 2.15.1. Those are in def2-TZVP. The level with the largest share (95%) of the orbital that ωB97X-D3(BJ)'s ion lacks is moved to ωB97M-V's vertical ionisation energy, as is any that lies above that, and the others keep Hartree–Fock's energies, which are often too deep. The rates depend strongly on those levels, so they're rougher than the peak. It's the total over all the ions that a collision gives, but leaves out excitation followed by autoionisation. Orbitals of like energies are listed together. Atoms beyond Ne have that basis uncontracted, and SBKJC core potentials, after Huo and Kim (Chem. Phys. Lett. 319, 576). Ionisation from those cores is left out.", "on_G₀W₀'s_levels": "The same sum, on ωB97X-D3(BJ)'s orbitals in that basis, with their binding energies from PySCF's G₀W₀ (density-fitted, by analytic continuation), and with no level moved. Each estimates a band of the photoelectron spectrum, without spin–orbit coupling, though beyond about 20 eV a real band often breaks up into satellites. Levels that DFT puts deeper than 40 eV only keep DFT's energies, and are marked so. A level's make-up is Löwdin's, in the free atoms' orbitals. Each spin has levels of its own, which only roughly stand for the ion's multiplets.", "dipole_and_polarisability": "ωB97M-V without its VV10 term, in PySCF, with all electrons in x2c-TZVPPall and diffuse functions. The polarisability is the electronic part alone, from the dipole in small static fields."}, "checks_against_measurements": ["On 1 measured peak cross section of a transition metal's compound, BEB on Hartree–Fock's levels is off by 0.30 Å² (2.0%), but that is too few to judge. BEB on G₀W₀'s levels is off by 9.7%.", "The rates, and the cross sections away from the peak, aren't checked.", "On 23 measured first photoelectron bands of transition metals' compounds (mostly closed shells), G₀W₀ is off by a mean of 0.25 eV (2.6%) and at most 0.7 eV, which passes the limit of 5% that was set beforehand. Their deeper levels aren't checked.", "On 16 measured polarisabilities (of hydrides, halides, three metallocenes and OsO4), ωB97M-V is off by a mean of 0.31 Å³ (3.6%), which passes the limit of 6% that was set beforehand, as do its trends. It had no case like this one, so this counts as unchecked."], "doubts": ["Some of these results are doubtful; see the notes after them."], "vertical_ionisation_energy_eV": {"ωB97M-V": 10.98, "PBE0-D3(BJ)": 10.75, "r²SCAN-D4": 10.65, "B2GP-PLYP-D3(BJ)": 11.53, "CCSD(T)": 10.94}, "Hartree–Fock_orbitals_[binding_eV,kinetic_eV,electrons]": [[11.2, 17.9, 1], [11.5, 22.1, 1, "moved to the ionisation energy"], [12.9, 57.5, 1], [14.0, 88.6, 3], [15.2, 198.5, 1], [15.7, 114.8, 1], [16.3, 179.1, 1], [18.8, 219.8, 1], [20.1, 179.2, 2], [20.1, 224.0, 1], [20.9, 212.0, 1], [31.3, 79.5, 1], [35.9, 84.3, 1], [78.0, 113.8, 3], [87.9, 116.3, 3], [122.0, 60.1, 1], [130.4, 61.0, 1], [559.3, 794.5, 2]], "BEB_cross_section_Å²": {"12 eV": 0.118, "15 eV": 0.611, "20 eV": 1.57, "30 eV": 2.96, "50 eV": 4.19, "70 eV": 4.58, "100 eV": 4.67, "200 eV": 4.14, "500 eV": 2.75, "1000 eV": 1.78}, "its_peak": {"eV": 94, "Å²": 4.68}, "BEB_rate_coefficient_for_Maxwellian_electrons_m³_per_s": {"kT = 2 eV": {"value": 8.6e-17, "with_the_methods'_highest_and_lowest_ionisation_energies": [6.8e-17, 9.5e-17]}, "kT = 3 eV": {"value": 7.9e-16, "with_the_methods'_highest_and_lowest_ionisation_energies": [6.8e-16, 8.4e-16]}, "kT = 5 eV": {"value": 5.5e-15, "with_the_methods'_highest_and_lowest_ionisation_energies": [5e-15, 5.8e-15]}, "kT = 10 eV": {"value": 3e-14, "with_the_methods'_highest_and_lowest_ionisation_energies": [2.8e-14, 3.1e-14]}}, "on_G₀W₀'s_levels": {"G₀W₀_levels_[binding_eV,kinetic_eV,electrons,make-up]": [[10.9, 30.7, 1, "59% H 1s, 27% O 2p"], [11.2, 22.8, 1, "65% H 1s, 21% Co 4s"], [11.9, 215.5, 1, "100% Co 3d"], [12.1, 108.5, 3, "53% O 2p, 39% Co 3d"], [12.3, 112.0, 2, "78% O 2p, 20% Co 3d"], [13.6, 79.3, 1, "51% O 2p, 22% Co 3d"], [14.1, 221.8, 1, "100% Co 3d"], [15.1, 225.5, 1, "100% Co 3d"], [15.5, 181.4, 2, "79% Co 3d, 21% O 2p"], [16.1, 163.1, 1, "65% Co 3d, 25% O 2p"], [27.7, 82.1, 1, "88% O 2s"], [30.0, 85.6, 1, "90% O 2s"], [69.6, 113.9, 3, "100% Co 3p", "DFT's"], [74.0, 115.8, 3, "100% Co 3p", "DFT's"], [107.8, 60.0, 1, "99% Co 3s", "DFT's"], [112.0, 60.7, 1, "99% Co 3s", "DFT's"], [523.7, 794.0, 2, "100% O 1s", "DFT's"]], "BEB_cross_section_Å²": {"12 eV": 0.114, "15 eV": 0.783, "20 eV": 1.96, "30 eV": 3.51, "50 eV": 4.92, "70 eV": 5.39, "100 eV": 5.54, "200 eV": 4.96, "500 eV": 3.32, "1000 eV": 2.14}, "its_peak": {"eV": 98, "Å²": 5.54}, "BEB_rate_coefficient_for_Maxwellian_electrons_m³_per_s": {"kT = 2 eV": 1.1e-16, "kT = 3 eV": 9.8e-16, "kT = 5 eV": 6.8e-15, "kT = 10 eV": 3.6e-14}, "agreement": "Its first level, at 10.86 eV, is 1% below ωB97M-V's vertical ionisation energy. Its peak is 18% above that on Hartree–Fock's levels, and its rate at kT = 3 eV is 24% above theirs."}, "in_ωB97M-V": {"dipole_moment_D": 0.82, "mean_polarisability_Å³": 5.06}, "atoms_in_ωB97X-D3(BJ)_Å": "Co 0.000 0.000 0.000; O -0.852 -1.337 -0.373; H 0.900 1.300 0.304", "notes_on_the_results": {"doubts": ["In B2GP-PLYP-D3(BJ) and CCSD(T), Co(O)H⁺ at the neutral's structure slid away from the electronic state that it started in."]}, "run_times": ["ωB97X-D3(BJ) relaxations of a neutral species, with its vibrations, and its single points in four functionals and with spin–orbit coupling, and its ions at that structure, its Hartree–Fock orbitals and its dipole in small fields, in PySCF (3 atoms): 324 s on 4 vCPUs (AMD EPYC).", "ωB97X-D3(BJ) single points of a neutral and its cation, with the neutral's Hartree–Fock orbitals and G0W0 levels, in PySCF (3 atoms): 27 s on 4 vCPUs (AMD EPYC)."]}